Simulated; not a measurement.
{"formula": "Nb2WMo8", "space_group": "C2/m", "property": "relaxed structure and formation energy", "method": {"name": "r²SCAN", "program": "dft", "known_error": "On alloys and other crystals with few anions or none in our tests, it missed measured formation enthalpies by 0.05 eV per atom and volumes by 1.5% on average. Its competing phases and elements may have used any of our builds. Put on one zero, their energies agreed within 0.13 meV per atom in nine of ten, but about one magnetic run in fifty ended in another state."}, "notes": ["A learned potential took the relaxation's first steps, and DFT finished it. No distortion of lower symmetry was looked for, except any that an order of spins or orbitals brings, so the crystal may be unstable against one.", "The values with spin–orbit coupling rest on a further run, with no atom moved. All the others leave it out.", "The hull is built from a list of measured and predicted phases of these elements, in the same method. Most of those were relaxed by a learned potential and then loosely by DFT, which in a few left the potential's cell as it was.", "In our tests the cohesive energies of 22 transition metals missed by 0.4 eV per atom on average, and a compound carries its elements' errors in proportion.", "The states at the Fermi level are averaged over about 0.1 eV.", "A label such as Mo1 counts that element's sites, in the structure's order.", "The formation energy is relative to bcc Nb, bcc W and bcc Mo.", "Our list of phases has no other structure of this formula, so none was compared."], "structure": {"cell": {"a": 16.217, "b": 3.174, "c": 7.106, "beta": 105.3}, "sites": [["Nb", "4i", 0.2741, 0, 0.3604], ["W", "2a", 0, 0, 0], ["Mo", "4i", 0.0888, 0, 0.4507], ["Mo", "4i", 0.1801, 0, 0.9104], ["Mo", "4i", 0.3653, 0, 0.8231], ["Mo", "4i", 0.4558, 0, 0.2741]], "relaxed_in": "r²SCAN", "before_relaxation": {"source": "a calculated one from the Alexandria database", "space_group": "C2/m", "cell": {"a": 16.319, "b": 3.184, "c": 7.131, "beta": 105.26}, "sites": [["Nb", "4i", 0.274, 0, 0.3605], ["W", "2a", 0, 0, 0], ["Mo", "4i", 0.0889, 0, 0.4512], ["Mo", "4i", 0.1802, 0, 0.9106], ["Mo", "4i", 0.3652, 0, 0.8226], ["Mo", "4i", 0.4558, 0, 0.274]]}}, "values": {"formation_energy_eV_per_atom": -0.057, "energy_above_hull_meV_per_atom": 16, "cohesive_energy_eV_per_atom": 6.05, "band_gap_eV": 0.0, "states_at_fermi_level_per_eV_per_atom": 0.48, "unenhanced_sommerfeld_coefficient_mJ_per_K2_per_mol_of_atoms": 1.13, "density_g_per_cm3": 10.71, "volume_Å3_per_atom": 16.04, "magnetic_order": "none", "formation_energy_with_spin_orbit_eV_per_atom": -0.055, "band_gap_with_spin_orbit_eV": 0.0, "states_at_fermi_level_with_spin_orbit_per_eV_per_atom": 0.48, "dimensions_of_bonding": 3, "is_polar": false, "nearest_neighbours_Å": {"Mo–Mo": 2.7, "W–Mo": 2.72, "Nb–Mo": 2.74}, "neighbours": {"Nb": "10 Mo (6 at 2.74 to 2.79 and 4 at 3.16 to 3.24 Å) and 4 Nb (2 at 2.81 and 2 at 3.17 Å)", "W": "12 Mo (4 at 2.72, 4 at 2.75 and 4 at 3.15 Å) and 2 W at 3.17 Å", "Mo1": "10 Mo (6 at 2.70 to 2.76 and 4 at 3.14 to 3.21 Å), 3 Nb (2 at 2.77 and 1 at 3.24 Å) and 1 W at 3.15 Å", "Mo2": "10 Mo (6 at 2.72 to 2.79 and 4 at 3.17 to 3.22 Å), 3 Nb (2 at 2.74 and 1 at 3.16 Å) and 1 W at 3.15 Å", "Mo3": "9 Mo (4 at 2.72 to 2.76 and 5 at 3.15 to 3.22 Å), 2 W at 2.72 Å and 3 Nb (2 at 2.79 and 1 at 3.23 Å)", "Mo4": "11 Mo (6 at 2.70 to 2.76 and 5 at 3.15 to 3.17 Å), 2 W at 2.75 Å and 1 Nb at 3.16 Å"}, "lowest_mixture_of_other_formulas": [{"formula": "NbMo7", "space_group": "P4/mmm", "share_of_atoms": 0.545, "formation_energy_eV_per_atom": -0.048, "structure_is_from": "OQMD"}, {"formula": "NbWMo2", "space_group": "Fm-3m", "share_of_atoms": 0.364, "formation_energy_eV_per_atom": -0.107, "structure_is_from": "OQMD"}, {"formula": "NbMo3", "space_group": "Fm-3m", "share_of_atoms": 0.091, "formation_energy_eV_per_atom": -0.089, "structure_is_from": "OQMD"}], "energy_above_that_mixture_meV_per_atom": 16}, "notes_on_the_results": {"notes": ["The relaxed crystal is itself among the listed phases, one from Alexandria.", "No lower state came from starting with parallel spins."]}, "run_times": {"relaxation_and_ground_state": ["The learned potential PET-MAD, first guess at the structure, which DFT may not use (11 atoms): 11 s on 4 vCPUs (AMD EPYC).", "r²SCAN single point, 2 runs (11 atoms): 13 s (192 k-points, light settings) and 16 s (60 k-points, spin-polarised) on 4 vCPUs (AMD EPYC).", "r²SCAN single point, 3 runs (11 atoms): from 9 s (192 k-points, spin-polarised, light settings) to 13 s (560 k-points) on 16 vCPUs (AMD EPYC), summing to 31 s.", "r²SCAN relaxation, 2 runs (11 atoms, 6 steps): 18 s (240 k-points) and 26 s (560 k-points) on 16 vCPUs (AMD EPYC).", "r²SCAN single point with band energies (11 atoms, 288 k-points, bands at 424 k-points): 23 s on 16 vCPUs (AMD EPYC).", "r²SCAN single point with density of states (11 atoms, 108 k-points, 864-point k-mesh for the density of states): 9 s on 16 vCPUs (AMD EPYC).", "r²SCAN+SOC single point with density of states (11 atoms, 108 k-points, 864-point k-mesh for the density of states): 38 s on 16 vCPUs (AMD EPYC).", "Together these used 41 vCPU-minutes."]}}